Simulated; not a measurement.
{"formula": "La6SnAs2Te3", "space_group": "C2/m", "property": "orbital make-up of the electronic states", "method": {"name": "r²SCAN+rVV10, with Löwdin's projections of the states", "program": "our DFT code", "known_error": "In our tests on 61 crystals, our DFT code and VASP agreed within 0.05 eV on a centre and 1 point on a share nine times in ten, but another choice of orbitals often changes a share by 10 to 60% of itself, and typically moves a centre by 0.1 eV, or by 0.3 for an early metal's d and 0.7 for a metal's p."}, "notes": ["Our DFT code projects the states on free atoms' orbitals, made orthogonal by Löwdin's method, and our own script averages over energy, so counts and shares are approximate.", "A shell's centre is the mean energy of the middle 80% of its filled states, over all its element's atoms, and its marks are the means around their 10% and 90% points. Its count includes its share of the bonds, so a formally empty shell has one too.", "Energies are from the Fermi level, and states are counted down to −12 eV, or −17 for La 5d, Sn 5s, Sn 5p, As 4s, As 4p, Te 5s and Te 5p. A shell may have gaps between its marks, so its centre is a mean and needn't be a level. Weight in a distant band can pull a mark far out, and the centre too.", "Densities of states are of both spins, and are converged to about 5%, except beside narrow peaks and in dips. Those at the Fermi level are averaged over about 0.1 eV, so beside a steep edge they take in its tail.", "The rest of the states lies in shells that aren't named, such as most elements' outer s, or in no orbital, as between the atoms. Most metals' empty p shells aren't projected on, so their neighbours' counts and shares take in part of that weight.", "The d shell of La is wide enough to take in part of the neighbours' states, so its weight in the filled states and at the Fermi level can be too high.", "The f shell of La is empty in the free atom, so its count is mixed in from other states, and its weight in the filled states and at the Fermi level depends much on the projection.", "These states are calculated without spin–orbit coupling, which would split Sn 5p and Te 5p."], "values": {"filled_shells": {"La 5d": {"electrons_per_atom": 2.0, "centre_eV": null, "lower_mark_eV": null, "upper_mark_eV": -0.6}, "La 4f": {"electrons_per_atom": 0.2, "centre_eV": -2.07, "lower_mark_eV": -4.8, "upper_mark_eV": -0.3}, "Sn 5s": {"electrons_per_atom": 1.3, "centre_eV": -6.84, "lower_mark_eV": -7.0, "upper_mark_eV": -6.0}, "Sn 5p": {"electrons_per_atom": 3.0, "centre_eV": -1.28, "lower_mark_eV": -2.3, "upper_mark_eV": -0.8}, "As 4s": {"electrons_per_atom": 1.5, "centre_eV": -10.54, "lower_mark_eV": -10.6, "upper_mark_eV": -10.5}, "As 4p": {"electrons_per_atom": 3.8, "centre_eV": -2.55, "lower_mark_eV": -3.4, "upper_mark_eV": -2.2}, "Te 5s": {"electrons_per_atom": 1.6, "centre_eV": -11.89, "lower_mark_eV": -12.0, "upper_mark_eV": -11.7}, "Te 5p": {"electrons_per_atom": 4.4, "centre_eV": -3.63, "lower_mark_eV": -4.4, "upper_mark_eV": -2.6}}, "states_at_the_fermi_level_per_eV_per_atom": 0.39, "mean_states_per_eV_per_atom_in_ranges_from_the_fermi_level": {"−1.5 to 0 eV": 0.41, "−0.3 to 0 eV": 0.31, "0 to 0.3 eV": 0.42, "0 to 1.5 eV": 0.92}, "shares_at_the_fermi_level_percent": {"La 5d": 74, "La 4f": 11, "Te 5p": 4, "Sn 5p": 4, "As 4p": 2, "the rest": 4}, "states_at_the_fermi_level_per_eV_per_atom_of_its_element": {"La 5d": 0.58, "La 4f": 0.085, "Sn 5s": 0.002, "Sn 5p": 0.18, "As 4s": 0.002, "As 4p": 0.057, "Te 5s": 0.002, "Te 5p": 0.067}}, "structure": {"cell": {"a": 19.766, "b": 4.502, "c": 9.076, "beta": 104.02}, "sites": [["La", "4i", 0.1653, 0, 0.1002], ["La", "4i", 0.1725, 0, 0.5695], ["La", "4i", 0.4932, 0, 0.7524], ["Sn", "2a", 0, 0, 0], ["As", "4i", 0.3314, 0, 0.6637], ["Te", "2c", 0, 0, 0.5], ["Te", "4i", 0.3346, 0, 0.1682]], "relaxed_in": "r²SCAN+rVV10", "starting_structure": "a calculated one from the Alexandria database"}, "ground_state": {"method": "r²SCAN+rVV10", "program": "our DFT code", "energy_above_hull_meV_per_atom": 10, "magnetic_order": "none"}, "notes_on_the_results": {"notes": ["Part of La 5d lies far down, among the s bands, which pull its lower mark down to −7.8 eV, and can pull its centre too, which comes out at −2.72 eV, so neither is given as a value.", "Within 1.5 eV of the Fermi level the density of states, per eV and atom and averaged over about 0.1 eV, is highest (3.65) at the upper end of that range. Within 1.5 eV of the Fermi level it is lowest (0.13) at −0.60 eV."]}, "run_times": {"this_property": ["Our DFT code, r²SCAN+rVV10 single point with density of states (12 atoms, 256 k-points, 1,800-point k-mesh for the density of states): 2.2 min on 16 vCPUs (AMD EPYC)."]}}